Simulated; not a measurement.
{"formula": "Sr3Mg7Ge4", "space_group": "C2/m", "property": "optical response and colour of a metal", "method": {"name": "r²SCAN", "program": "dft", "known_error": "In our tests on 21 metals, its reflectance near 633 nm missed the measured one by 4 percentage points in the median, but by 19 to 28 in copper, TiN and AuAl₂, and in an earlier test by 38 in VN."}, "notes": ["The spectrum is that of independent particles, without local fields or spin–orbit coupling. The free electrons' damping isn't calculated, but taken as 0.1 eV. The transitions between bands are smeared by 0.1 eV, and their lifetimes, which would smooth peaks and dips, are left out.", "A reflectance is a flat surface's at normal incidence, and the colour is that of its mirror reflection in daylight. They and ε are means over polarisations. The film is free-standing and has that mean ε, and the sunlight is AM1.5G. The sphere is far smaller than the wavelength, and a value for a range is a mean over photon energy.", "The lowest plasmon is taken as the first energy at which ε₁ rises through zero with an ε₂ under 2, or under 5 if that zero is sharp. The strongest peak of energy loss can lie far higher. Over 8 eV ε₁ often grazes zero, so the plasmon can be many eV wide, and another zero could have counted. Its energy hasn't been tested against measurement."], "values": {"unscreened_plasma_energy_of_free_electrons_eV": 2.05, "least_unscreened_plasma_energy_over_polarisations_eV": 1.73, "polarisation_of_plasmon_and_onset": "in the direction in which the crystal conducts best", "lowest_plasmon_eV": 12.31, "interband_onset_eV": null, "reflectance_percent": {"450 nm": 53, "550 nm": 51, "633 nm": 50, "650 nm": 50}, "permittivity_at_633_nm": {"ε1": 7.7, "ε2": 19}, "interband_ε2": {"0.5 eV": 20, "0.75 eV": 20, "1 eV": 23, "1.25 eV": 17, "1.5 eV": 25, "2 eV": 20, "3 eV": 18, "5 eV": 4.7}, "colour_CIELAB": {"L*": 77, "a*": 1, "b*": -2, "C*": 2}, "sunlight_absorbed_by_an_opaque_piece_percent": 49, "daylight_through_a_10_nm_film_percent": 22, "width_of_hyperbolic_range_eV": 0.0, "absorption_of_a_small_sphere_in_water_um2_per_um3": {"400 to 700 nm": 12, "700 to 1350 nm": 4.5}, "mean_interband_ε2_from_800_to_2500_nm": 21}, "structure": {"cell": {"a": 17.298, "b": 4.489, "c": 10.599, "beta": 124.72}, "sites": [["Sr", "2a", 0, 0, 0], ["Sr", "4i", 0.3046, 0, 0.2965], ["Mg", "2c", 0, 0, 0.5], ["Mg", "4i", 0.1655, 0, 0.4271], ["Mg", "4i", 0.3186, 0, 0.9793], ["Mg", "4i", 0.4914, 0, 0.7051], ["Ge", "4i", 0.1208, 0, 0.8385], ["Ge", "4i", 0.3427, 0, 0.732]], "relaxed_in": "r²SCAN", "starting_structure": "a calculated one from the Alexandria database"}, "ground_state": {"method": "r²SCAN", "program": "dft", "energy_above_hull_meV_per_atom": 43, "magnetic_order": "none"}, "notes_on_the_results": {"notes": ["The free electrons' plasma energy is 2.05 eV (2.3 along b, 2.0 at 54° from a and 1.7 at 19° from c). The plasmon is given for light polarised in the direction in which the crystal conducts best. That polarisation's ε₁ first rises through zero at 0.43 eV, but with an ε₂ of 21 that is too damped to count as a plasmon. The lowest zero that is sharp, or has little loss, is the plasmon at 12.31 eV.", "Up to 8 eV, the mean ε₂ of the transitions between bands has a local peak of 26 at 1.6 eV. For light polarised in the direction in which the crystal conducts best, the ε₂ of the transitions between bands is already over 1 at 0.3 eV, the lowest energy that is looked at, so no onset is given. A clear window, in which it stays under 1 just above the plasmon, is looked for only where the plasmon lies under 5 eV.", "At 633 nm, by axis, ε is −1.4 + 20i at 4° from c, 8.8 + 19i nearly perpendicular to the bc plane and 16 + 18i along b. Depending on the polarisation, the reflectance runs from 47 to 55%, a contrast of 8 points.", "The absorption of a small sphere of it in water has no strong, clear peak between 0.5 and 5 eV, but rises to 111 μm² per μm³ by 5 eV. The sphere's plasmon needs ε₁ near −3.5 and a small ε₂.", "From 1.67 eV to 2.88 eV, ε₁ is negative for one polarisation and positive for another, and that is the widest of several such stretches. But to count as hyperbolic it has to be larger in size than ε₂ in both, and no such range is 0.05 eV wide. Within that stretch it comes nearest at 1.80 eV, where ε is −3.7 + 26i along c and 13 + 13i along b."]}, "run_times": {"this_property": ["r²SCAN single point with independent-particle optics (14 atoms, 200 k-points, 100-point k-mesh for the optics, 188 bands, k·p interpolation between the k-points): 50 s on 16 vCPUs (AMD EPYC)."]}}